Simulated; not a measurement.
{"series": "Ions by the loss of Cl from HfFClₙ, in the gas", "what_changes": "the number of Cl ligands, n", "about": "These values are gathered from the members' own records, and the series may have further members that aren't given here. A pair of members is compared in the methods that have both. The methods disagree on it if two put it in opposite orders, each by more than any stated margin, and it's otherwise too close to tell if one is within that margin. Signs are counted likewise. A percentage is null where the mean size is within the margin. Agreement between methods doesn't show that they're right.", "quantities": [{"quantity": "the threshold at 0 K of dissociative attachment, with the electron on what is lost, in eV", "methods_and_checks": ["A threshold is the least energy that an electron has to bring for the parts at rest, with no barrier or resonance calculated, and a negative one means that the step gives out energy. Single points in PySCF, in a triple-zeta basis with diffuse functions (quadruple zeta for CCSD(T)), on ωB97X-D3(BJ) structures, with a shared spin–orbit shift and, unless the value is vertical, zero-point energy. A member may never have been made. Each ion has the lowest form that any start reached. Other isomers weren't searched for, and may lie lower. Thresholds of attachment aren't checked against measurements."], "members": [{"member": "e⁻ + HfFCl → HfF + Cl⁻", "note": "In the reference determinant of CCSD(T), HfFCl is a mixture of spins (⟨S²⟩ is 0.48, against 0.00 for a pure singlet), which makes CCSD(T) less sure.", "ωB97M-V": 1.43, "PBE0-D3(BJ)": 1.52, "r²SCAN-D4": 1.63, "B2GP-PLYP-D3(BJ)": 1.55, "CCSD(T)": 1.45}, {"member": "e⁻ + HfFCl2 → HfFCl + Cl⁻", "note": "In the reference determinant of CCSD(T), HfFCl is a mixture of spins (⟨S²⟩ is 0.48, against 0.00 for a pure singlet), which makes CCSD(T) less sure.", "ωB97M-V": 1.5, "PBE0-D3(BJ)": 1.74, "r²SCAN-D4": 1.86, "B2GP-PLYP-D3(BJ)": 1.69, "CCSD(T)": 1.57}, {"member": "e⁻ + HfFCl3 → HfFCl2 + Cl⁻", "ωB97M-V": 1.67, "PBE0-D3(BJ)": 1.67, "r²SCAN-D4": 1.69, "B2GP-PLYP-D3(BJ)": 1.75, "CCSD(T)": 1.7}], "agreement": {"margin": 0.05, "all methods": {"on_each_member's_sign": {"agree": 3, "disagree": 0}, "on_each_pair's_order": {"agree": 2, "disagree": 1}}, "PBE0-D3(BJ) against ωB97M-V": {"on_each_member's_sign": {"agree": 3, "disagree": 0}, "on_each_pair's_order": {"agree": 2, "disagree": 1}, "mean_difference": 0.11, "mean_absolute_difference_as_percent_of_the_mean_size": 7.2, "mean_absolute_difference_in_changes_between_members_as_percent_of_their_mean_size": 100.0}, "r²SCAN-D4 against ωB97M-V": {"on_each_member's_sign": {"agree": 3, "disagree": 0}, "on_each_pair's_order": {"agree": 2, "disagree": 1}, "mean_difference": 0.193, "mean_absolute_difference_as_percent_of_the_mean_size": 12.6, "mean_absolute_difference_in_changes_between_members_as_percent_of_their_mean_size": 141.7}, "B2GP-PLYP-D3(BJ) against ωB97M-V": {"on_each_member's_sign": {"agree": 3, "disagree": 0}, "on_each_pair's_order": {"agree": 3, "disagree": 0}, "mean_difference": 0.13, "mean_absolute_difference_as_percent_of_the_mean_size": 8.5, "mean_absolute_difference_in_changes_between_members_as_percent_of_their_mean_size": 45.8}, "CCSD(T) against ωB97M-V": {"on_each_member's_sign": {"agree": 3, "disagree": 0}, "on_each_pair's_order": {"agree": 3, "disagree": 0}, "mean_difference": 0.04, "mean_absolute_difference_as_percent_of_the_mean_size": 2.6, "mean_absolute_difference_in_changes_between_members_as_percent_of_their_mean_size": 20.8}}}, {"quantity": "the threshold at 0 K of dissociative ionisation, in eV", "methods_and_checks": ["A threshold is the least energy that an electron has to bring for the parts at rest, with no barrier or resonance calculated, and a negative one means that the step gives out energy. Single points in PySCF, in a triple-zeta basis with diffuse functions (quadruple zeta for CCSD(T)), on ωB97X-D3(BJ) structures, with a shared spin–orbit shift and, unless the value is vertical, zero-point energy. A member may never have been made. Each ion has the lowest form that any start reached. Other isomers weren't searched for, and may lie lower. The check that follows covers only the members that are marked as within it. On 16 measured thresholds of dissociative ionisation (of halomethanes, three hydrides and three carbonyls), ωB97M-V is off by a mean of 0.25 eV (2.1%), which passes the limit of 3% that was set beforehand, as do its trends."], "members": [{"member": "e⁻ + HfFCl → HfF⁺ + Cl + 2 e⁻", "note": "In the reference determinant of CCSD(T), HfFCl is a mixture of spins (⟨S²⟩ is 0.48, against 0.00 for a pure singlet), which makes CCSD(T) less sure. In ωB97M-V, HfF⁺ is a mixture of spins (⟨S²⟩ is 0.38, against 0.00 for a pure singlet), and no energy is corrected for that.", "ωB97M-V": 12.17, "PBE0-D3(BJ)": 12.16, "r²SCAN-D4": 12.22, "B2GP-PLYP-D3(BJ)": 12.21, "CCSD(T)": 12.19}, {"member": "e⁻ + HfFCl2 → HfFCl⁺ + Cl + 2 e⁻", "ωB97M-V": 12.75, "PBE0-D3(BJ)": 12.7, "r²SCAN-D4": 12.81, "B2GP-PLYP-D3(BJ)": 12.74, "CCSD(T)": 12.75}, {"member": "e⁻ + HfFCl3 → HfFCl2⁺ + Cl + 2 e⁻", "ωB97M-V": 13.11, "PBE0-D3(BJ)": 13.05, "r²SCAN-D4": 13.13, "B2GP-PLYP-D3(BJ)": 13.13, "CCSD(T)": 13.11}], "agreement": {"margin": 0.05, "all methods": {"on_each_member's_sign": {"agree": 3, "disagree": 0}, "on_each_pair's_order": {"agree": 3, "disagree": 0}}, "PBE0-D3(BJ) against ωB97M-V": {"on_each_member's_sign": {"agree": 3, "disagree": 0}, "on_each_pair's_order": {"agree": 3, "disagree": 0}, "mean_difference": -0.04, "mean_absolute_difference_as_percent_of_the_mean_size": 0.3, "mean_absolute_difference_in_changes_between_members_as_percent_of_their_mean_size": 5.3}, "r²SCAN-D4 against ωB97M-V": {"on_each_member's_sign": {"agree": 3, "disagree": 0}, "on_each_pair's_order": {"agree": 3, "disagree": 0}, "mean_difference": 0.0433, "mean_absolute_difference_as_percent_of_the_mean_size": 0.3, "mean_absolute_difference_in_changes_between_members_as_percent_of_their_mean_size": 4.3}, "B2GP-PLYP-D3(BJ) against ωB97M-V": {"on_each_member's_sign": {"agree": 3, "disagree": 0}, "on_each_pair's_order": {"agree": 3, "disagree": 0}, "mean_difference": 0.0167, "mean_absolute_difference_as_percent_of_the_mean_size": 0.2, "mean_absolute_difference_in_changes_between_members_as_percent_of_their_mean_size": 5.3}, "CCSD(T) against ωB97M-V": {"on_each_member's_sign": {"agree": 3, "disagree": 0}, "on_each_pair's_order": {"agree": 3, "disagree": 0}, "mean_difference": 0.00667, "mean_absolute_difference_as_percent_of_the_mean_size": 0.1, "mean_absolute_difference_in_changes_between_members_as_percent_of_their_mean_size": 2.1}}}, {"quantity": "the threshold at 0 K of dissociative attachment, with the electron on what remains, in eV", "methods_and_checks": ["A threshold is the least energy that an electron has to bring for the parts at rest, with no barrier or resonance calculated, and a negative one means that the step gives out energy. Single points in PySCF, in a triple-zeta basis with diffuse functions (quadruple zeta for CCSD(T)), on ωB97X-D3(BJ) structures, with a shared spin–orbit shift and, unless the value is vertical, zero-point energy. A member may never have been made. Each ion has the lowest form that any start reached. Other isomers weren't searched for, and may lie lower. Thresholds of attachment aren't checked against measurements."], "members": [{"member": "e⁻ + HfFCl → HfF⁻ + Cl", "note": "In the reference determinant of CCSD(T), HfFCl is a mixture of spins (⟨S²⟩ is 0.48, against 0.00 for a pure singlet), which makes CCSD(T) less sure.", "ωB97M-V": 5.03, "PBE0-D3(BJ)": 4.83, "r²SCAN-D4": 4.91, "B2GP-PLYP-D3(BJ)": 5.02, "CCSD(T)": 4.86}, {"member": "e⁻ + HfFCl2 → HfFCl⁻ + Cl", "ωB97M-V": 3.98, "PBE0-D3(BJ)": 4.13, "r²SCAN-D4": 4.34, "B2GP-PLYP-D3(BJ)": 4.05, "CCSD(T)": 3.93}, {"member": "e⁻ + HfFCl3 → HfFCl2⁻ + Cl", "ωB97M-V": 3.92, "PBE0-D3(BJ)": 3.99, "r²SCAN-D4": 4.17, "B2GP-PLYP-D3(BJ)": 3.94, "CCSD(T)": 3.79}], "agreement": {"margin": 0.05, "all methods": {"on_each_member's_sign": {"agree": 3, "disagree": 0}, "on_each_pair's_order": {"agree": 3, "disagree": 0}}, "PBE0-D3(BJ) against ωB97M-V": {"on_each_member's_sign": {"agree": 3, "disagree": 0}, "on_each_pair's_order": {"agree": 3, "disagree": 0}, "mean_difference": 0.00667, "mean_absolute_difference_as_percent_of_the_mean_size": 3.2, "mean_absolute_difference_in_changes_between_members_as_percent_of_their_mean_size": 31.5}, "r²SCAN-D4 against ωB97M-V": {"on_each_member's_sign": {"agree": 3, "disagree": 0}, "on_each_pair's_order": {"agree": 3, "disagree": 0}, "mean_difference": 0.163, "mean_absolute_difference_as_percent_of_the_mean_size": 5.6, "mean_absolute_difference_in_changes_between_members_as_percent_of_their_mean_size": 43.2}, "B2GP-PLYP-D3(BJ) against ωB97M-V": {"on_each_member's_sign": {"agree": 3, "disagree": 0}, "on_each_pair's_order": {"agree": 3, "disagree": 0}, "mean_difference": 0.0267, "mean_absolute_difference_as_percent_of_the_mean_size": 0.8, "mean_absolute_difference_in_changes_between_members_as_percent_of_their_mean_size": 7.2}, "CCSD(T) against ωB97M-V": {"on_each_member's_sign": {"agree": 3, "disagree": 0}, "on_each_pair's_order": {"agree": 3, "disagree": 0}, "mean_difference": -0.117, "mean_absolute_difference_as_percent_of_the_mean_size": 2.7, "mean_absolute_difference_in_changes_between_members_as_percent_of_their_mean_size": 10.8}}}]}